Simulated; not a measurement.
{"formula": "BaNiF4", "space_group": "Cmc2_1", "property": "effective masses", "method": {"name": "r²SCAN+U without spin–orbit coupling or phonons, as the bare bands' conductivity masses, averaged over each edge's carriers at 300 K", "program": "The DFT code and BoltzTraP2 26.3.1"}, "notes": ["A carrier's mass is the harmonic mean over directions.", "The distance to the next band is the least at one k-point, among the states within 0.1 eV of the edge.", "The moments are held in their order, which a real crystal may have lost at 300 K. Another order, even of nearly the same energy, can halve or double a heavy mass.", "Values are capped at 50 mₑ. A heavier mass is only rough, and the interpolation's noise can make it far too light.", "These masses can depend strongly on the U, and with the same U two codes differed by a quarter in one of our tests. Real carriers in such a crystal may hop as small polarons, which are left out.", "The remaining notes are on the crystal's structure and ground state.", "In our tests on five chlorides and bromides, the gap in r²SCAN with a U was up to 1.5 eV too narrow. We have tested no fluoride, whose gap may be several eV too narrow.", "r²SCAN+U can choose the wrong magnetic order, or give one to a crystal that really has none."], "caution": "Some of these results are doubtful; see the notes after them.", "values": {"electron_mass_mₑ": 13, "electron_masses_by_direction_mₑ": {"along a": 6.5, "along c": 15, "along b": "over 50"}, "electron_density_of_states_mass_mₑ": 12, "effective_density_of_conduction_states_at_300_K_per_cm3": 9.8e+20, "distance_to_the_next_conduction_band_of_its_spin_eV": 0.0, "hole_mass_mₑ": 10, "hole_masses_by_direction_mₑ": {"along c": 3.7, "along b": "over 50", "along a": "over 50"}, "hole_density_of_states_mass_mₑ": 11, "effective_density_of_valence_states_at_300_K_per_cm3": 9.7e+20, "distance_to_the_next_valence_band_of_its_spin_eV": 0.01}, "structure": {"cell": {"a": 4.171, "b": 14.468, "c": 5.801}, "sites": [["Ba", "4a", 0, 0.1453, 0], ["Ni", "4a", 0, 0.4117, 0.0376], ["F", "4a", 0, 0.0802, 0.542], ["F", "4a", 0, 0.3014, 0.2374], ["F", "4a", 0, 0.3317, 0.7665], ["F", "4a", 0, 0.4739, 0.3517]], "relaxed_in": "r²SCAN+U (U = 2.4 eV on Ni)", "starting_structure": "a measured one from the Crystallography Open Database"}, "ground_state": {"method": "r²SCAN+U", "program": "dft", "energy_above_hull_meV_per_atom": 2, "magnetic_order": "antiferromagnetic"}, "notes_on_the_results": {"notes": ["Electrons: 6.54 mₑ along a, 14.7 along c and 290 along b, with a harmonic mean of 13.4. Their density-of-states mass, with all bands and valleys, is 11.5 mₑ. At the edge's own wavevector, the next band of its spin lies 0.17 eV higher. Among the states within 0.1 eV of the edge, that vertical distance falls to zero.", "Holes: 3.68 mₑ along c, 64 along b and 100 along a, with a harmonic mean of 10.1. Their density-of-states mass, with all bands and valleys, is 11.4 mₑ. At the edge's own wavevector, the next band of its spin lies 0.06 eV lower. Among the states within 0.1 eV of the edge, that vertical distance falls to about 0.01 eV.", "The magnetic cell is twice as large as the crystal's primitive cell. That folds the bands, so the next band can be the same one, brought from another wavevector."], "on_the_method": {"known_error": "We have no test on magnets or on bands as narrow as its electrons' and holes', whose masses depend strongly on the functional and the U, and whose real carriers often hop as small polarons."}}, "run_times": {"this_property": ["r²SCAN+U single point with band energies, 4 runs (24 atoms, 120 k-points, spin-polarised): from 70 s (bands at 48 k-points) to 6.9 min (bands at 320 k-points) on 16 vCPUs, summing to 17 min.", "BoltzTraP2, band interpolation and Boltzmann transport (24 atoms, 24 bands, 249 irreducible k-points): 5 s on 4 vCPUs (AMD EPYC).", "Together these used 4.5 vCPU-hours."]}}